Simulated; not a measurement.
{"formula": "CsCr(NH3)6(ClO4)2Cl2", "space_group": "R-3", "property": "effective masses", "method": {"name": "r²SCAN+U+rVV10 without spin–orbit coupling or phonons, as the bare bands' conductivity masses, averaged over each edge's carriers at 300 K", "program": "The DFT code and BoltzTraP2 26.3.1"}, "notes": ["A carrier's mass is the harmonic mean over directions.", "The distance to the next band is the least at one k-point, among the states within 0.1 eV of the edge.", "A density-of-states mass is that of one band with both spins which would hold as many carriers.", "The moments are held in their order, which a real crystal may have lost at 300 K. Another order, even of nearly the same energy, can halve or double a heavy mass.", "Values are capped at 50 mₑ. A heavier mass is only rough, and the interpolation's noise can make it far too light.", "These masses can depend strongly on the U, and with the same U two codes differed by a quarter in one of our tests. Real carriers in such a crystal may hop as small polarons, which are left out.", "Coordinates of k are in the reciprocal axes of the conventional cell.", "The remaining notes are on the crystal's structure and ground state.", "In our tests on oxides, the gap in r²SCAN with a U missed measured ones by 0.5 eV on average, and was about as often too wide as too narrow.", "r²SCAN+U+rVV10 can choose the wrong magnetic order, or give one to a crystal that really has none."], "caution": "Some of these results are doubtful; see the notes after them.", "values": {"electron_mass_mₑ": 17, "electron_masses_by_direction_mₑ": {"in the ab plane": 12, "along c": "over 50"}, "electron_density_of_states_mass_mₑ": 12, "effective_density_of_conduction_states_at_300_K_per_cm3": 9.8e+20, "conduction_bottom_at": "zone-boundary point k = (0.5, 0, 0.5)", "distance_to_the_next_conduction_band_of_its_spin_eV": 0.01, "distance_to_the_conduction_bottom_of_the_other_spin_eV": 0.28, "hole_mass_mₑ": 11, "hole_masses_by_direction_mₑ": {"in the ab plane": 7.4, "along c": "over 50"}, "hole_density_of_states_mass_mₑ": 13, "effective_density_of_valence_states_at_300_K_per_cm3": 1.2e+21, "valence_top_at": "zone-boundary point k = (0, 0.5, 1)", "distance_to_the_next_valence_band_of_its_spin_eV": 0.0, "distance_to_the_valence_top_of_the_other_spin_eV": 0.19}, "structure": {"cell": {"a": 7.237, "c": 27.103}, "sites": [["Cs", "3a", 0, 0, 0], ["Cr", "3b", 0, 0, 0.5], ["O", "6c", 0, 0, 0.3648], ["O", "18f", 0.0693, 0.2134, 0.7067], ["N", "18f", 0.0661, 0.5765, 0.1227], ["H", "18f", 0.0369, 0.3257, 0.551], ["H", "18f", 0.0707, 0.5325, 0.8597], ["H", "18f", 0.0687, 0.5134, 0.0893], ["Cl", "6c", 0, 0, 0.1297], ["Cl", "6c", 0, 0, 0.3112]], "relaxed_in": "r²SCAN+U+rVV10 (U = 1 eV on Cr)", "starting_structure": "a measured one from the Crystallography Open Database"}, "ground_state": {"method": "r²SCAN+U+rVV10", "program": "dft", "energy_above_hull_meV_per_atom": 406, "magnetic_order": "ferromagnetic", "kind_of_order_is_decided_in_this_method": false}, "notes_on_the_results": {"notes": ["The conduction band comes within 0.02 eV of its bottom at the zone-boundary point k = (0, 0.5, 1) too.", "Electrons, whose edge lies at the zone-boundary point k = (0.5, 0, 0.5): 11.7 mₑ in the ab plane and 910 along c, with a harmonic mean of 17.4. Their band comes within 0.02 eV of that edge at the zone-boundary point k = (0, 0.5, 1), where the gap counts as direct. Their density-of-states mass, that of one band with both spins which would hold as many carriers as all their valleys do, is 11.5 mₑ. At the edge's own wavevector, the next band of its spin lies 0.10 eV higher. Among the states within 0.1 eV of the edge, that vertical distance falls to about 0.01 eV. The other spin's edge lies about 0.28 eV higher.", "Holes, whose edge lies at the zone-boundary point k = (0, 0.5, 1): 7.36 mₑ in the ab plane and 100 along c, with a harmonic mean of 10.7. Their density-of-states mass, that of one band with both spins which would hold as many carriers as all their valleys do, is 13.0 mₑ. At the edge's own wavevector, the next band of its spin lies 0.19 eV lower. Among the states within 0.1 eV of the edge, that vertical distance falls to zero. The other spin's edge lies about 0.19 eV lower.", "HSE06 puts the valence top at zone-boundary point k = (0.5, 0, 0.5), so the holes' masses may differ from these.", "The remaining notes are on the crystal's structure and ground state.", "The magnetic order is undecided, since the lowest states are too close to rank with confidence. The spins lie 7.2 Å or more apart and hardly couple, so they would be paramagnetic at all but the lowest temperatures."], "on_the_method": {"known_error": "We have no test on magnets or on bands as narrow as its electrons' and holes', whose masses depend strongly on the functional and the U, and whose real carriers often hop as small polarons."}}, "run_times": {"this_property": ["r²SCAN+U+rVV10 single point with band energies, 6 runs (38 atoms, 108 k-points, spin-polarised): from 14 s (bands at 1 k-point) to 77 s (bands at 320 k-points) on 16 vCPUs (AMD EPYC), summing to 4.5 min.", "BoltzTraP2, band interpolation and Boltzmann transport (38 atoms, 30 bands, 354 irreducible k-points): 9 s on 4 vCPUs (AMD EPYC).", "Together these used 72 vCPU-minutes."]}}